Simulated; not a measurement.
{"formula": "Ni2Si", "space_group": "Pnma", "property": "dilute substitutional solute", "of": {"solute": "Cu"}, "method": {"name": "r²SCAN supercell, relaxed in a fixed cell and corrected for its strain", "program": "dft", "known_error": "In pure non-magnetic metals, plain r²SCAN missed 22 measured heats of solution by 0.13 eV on average and up to 0.5, 32 changes of volume by 0.6 Å³ and up to 3.8, with transition metals' the worst, and 18 bindings with a vacancy by 0.07 eV and up to 0.2, and all three heats at saturation were 0.3 to 0.7 eV too high; no compound was checked."}, "notes": ["One atom of Cu took the place of one of Si or Ni in a supercell of 72 atoms that repeats every 9.3 Å, and the atoms were relaxed in the fixed cell. Each of three unlike sites was calculated.", "No site between the atoms was calculated. Each relaxation kept its starting symmetry, so a lower form with less would have been missed. Zero-point motion and the entropy of vibrations are left out.", "An element's sites are numbered in the order in which the structure lists them."], "values": {"replaces": "Si", "heat_of_solution_from_its_element_eV": 0.13, "chemical_potential_of_the_replaced_atom_for_that_heat_from_its_element_eV": -1.27, "heat_of_solution_at_saturation_eV": 0.13, "change_of_volume_Å3_per_solute_atom": 0.3}, "structure": {"cell": {"a": 4.935, "b": 3.698, "c": 7.006}, "sites": [["Ni", "4c", 0.042, 0.25, 0.2058], ["Ni", "4c", 0.1707, 0.25, 0.56], ["Si", "4c", 0.2102, 0.25, 0.8857]], "relaxed_in": "r²SCAN", "starting_structure": "a measured one from the Crystallography Open Database"}, "ground_state": {"method": "r²SCAN", "program": "dft", "energy_above_hull_meV_per_atom": 0, "magnetic_order": "none"}, "notes_on_the_results": {"notes": ["Its heat of solution on Si is 0.13 eV, counted from fcc Cu (space group Fm-3m). That is for the growth of the host that favours the solute most, with a chemical potential, counted from the element at 0 K, of −1.27 eV for Si, in equilibrium with solid Ni₃Si from the Materials Project. It would be 0.14 eV on Ni1 and 0.28 eV on Ni2, in the growth that favours each. None of the compounds of Cu that were calculated would form first in that growth, so the heat at saturation is the same. The higher that is, the less dissolves.", "Relaxing moves the nearest atoms: 10 Ni by up to 0.11 Å outwards. By the cell's stress and the host's bulk modulus, each atom of Cu would swell the crystal by 0.3 Å³, or 3% of a mean atom's volume. The Cu has next to no moment."]}, "run_times": {"this_property": ["Choice of a supercell: 2 s on 16 vCPUs (Intel Xeon).", "r²SCAN single point, 9 runs: from 42 s (12 atoms, 1,152 k-points) to 7.7 min (72 atoms, 192 k-points) on 16 vCPUs, summing to 31 min.", "r²SCAN relaxation in a fixed cell, 6 runs (72 atoms, 24 k-points): from 76 s (4 steps) to 2.2 min (5 steps) on 16 vCPUs (AMD EPYC), summing to 10 min.", "Together these used 11 vCPU-hours.", "Its runs, timed or not, include those on the perfect crystal, but not any shared ones behind its elements' energies and its competing phases."]}}